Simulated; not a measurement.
{"formula": "CaLaCu2Ge4", "space_group": "Amm2", "property": "orbital make-up of the electronic states", "method": {"name": "r²SCAN, with Löwdin's projections of the states", "program": "our DFT code", "known_error": "In our tests on 61 crystals, our DFT code and VASP agreed within 0.05 eV on a centre and 1 point on a share nine times in ten, but another choice of orbitals often changes a share by 10 to 60% of itself, and typically moves a centre by 0.1 eV, or by 0.3 for an early metal's d and 0.7 for a metal's p."}, "notes": ["Our DFT code projects the states on free atoms' orbitals, made orthogonal by Löwdin's method, and our own script averages over energy, so counts and shares are approximate.", "A shell's centre is the mean energy of the middle 80% of its filled states, over all its element's atoms, and its marks are the means around their 10% and 90% points. Its count includes its share of the bonds, so a formally empty shell has one too.", "Energies are from the Fermi level, and states are counted down to −12 eV, or −17 for La 5d, Ge 4s and Ge 4p. A shell may have gaps between its marks, so its centre is a mean and needn't be a level. Weight in a distant band can pull a mark far out, and the centre too.", "Densities of states are of both spins, and are converged to about 5%, except beside narrow peaks and in dips. Those at the Fermi level are averaged over about 0.1 eV, so beside a steep edge they take in its tail.", "The rest of the states lies in shells that aren't named, such as most elements' outer s, or in no orbital, as between the atoms. Most metals' empty p shells aren't projected on, so their neighbours' counts and shares take in part of that weight.", "The empty d shell of Ca is projected on for the shares, and not for the counts.", "The d shells of Ca and La are wide enough to take in part of the neighbours' states, so their weight in the filled states and at the Fermi level can be too high.", "The f shell of La is empty in the free atom, so its count is mixed in from other states, and its weight in the filled states and at the Fermi level depends much on the projection."], "structure": {"cell": {"a": 4.154, "b": 4.336, "c": 17.457}, "sites": [["Ca", "2a", 0, 0, 0], ["La", "2b", 0.5, 0, 0.2105], ["Cu", "2a", 0, 0, 0.7814], ["Cu", "2b", 0.5, 0, 0.4291], ["Ge", "2a", 0, 0, 0.3551], ["Ge", "2a", 0, 0, 0.6446], ["Ge", "2b", 0.5, 0, 0.5647], ["Ge", "2b", 0.5, 0, 0.8575]], "relaxed_in": "r²SCAN", "starting_structure": "a calculated one from the Open Quantum Materials Database"}, "values": {"filled_shells": {"La 5d": {"electrons_per_atom": 2.2, "centre_eV": -2.66, "lower_mark_eV": -8.5, "upper_mark_eV": -0.4}, "La 4f": {"electrons_per_atom": 0.2, "centre_eV": -1.84, "lower_mark_eV": -5.7, "upper_mark_eV": -0.2}, "Cu 3d": {"electrons_per_atom": 9.7, "centre_eV": -3.61, "lower_mark_eV": -4.4, "upper_mark_eV": -2.5}, "Ge 4s": {"electrons_per_atom": 1.5, "centre_eV": -8.65, "lower_mark_eV": -11.0, "upper_mark_eV": -3.1}, "Ge 4p": {"electrons_per_atom": 3.1, "centre_eV": -3.05, "lower_mark_eV": -7.0, "upper_mark_eV": -0.8}}, "states_at_the_fermi_level_per_eV_per_atom": 0.3, "mean_states_per_eV_per_atom_in_ranges_from_the_fermi_level": {"−1.5 to 0 eV": 0.44, "−0.3 to 0 eV": 0.4, "0 to 0.3 eV": 0.24, "0 to 1.5 eV": 0.29}, "shares_at_the_fermi_level_percent": {"Ge 4p": 47, "La 5d": 18, "Cu 3d": 10, "Ca 3d": 9, "Ge 4s": 7, "La 4f": 3, "the rest": 5}, "states_at_the_fermi_level_per_eV_per_atom_of_its_element": {"Ca 3d": 0.21, "La 5d": 0.44, "La 4f": 0.077, "Cu 3d": 0.13, "Ge 4s": 0.044, "Ge 4p": 0.29}}, "ground_state": {"method": "r²SCAN", "program": "our DFT code", "energy_above_hull_meV_per_atom": 28, "magnetic_order": "none"}, "notes_on_the_results": {"notes": ["Within 1.5 eV of the Fermi level the density of states, per eV and atom and averaged over about 0.1 eV, is highest (0.56) at −1.30 eV. Within 1.5 eV of the Fermi level it is lowest (0.18) at +0.45 eV."]}, "run_times": {"this_property": ["Our DFT code, r²SCAN single point with density of states, 2 runs (8 atoms, 9×9×9 k-mesh, 16×16×16 k-mesh for the density of states): 71 to 81 s each on 16 vCPUs (AMD EPYC).", "Of these, the runs added for the analysis of the shells (methods run: r²SCAN) used 19 vCPU-minutes.", "Of these, the runs added for the analysis of the Fermi level (methods run: r²SCAN) used 22 vCPU-minutes.", "A calculation may also rest on runs that weren't added for it."]}}